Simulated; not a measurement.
{"formula": "Cd3Te2Se", "space_group": "Cc", "property": "point defect", "of": {"defect": "In on Cd's site", "site": ["Cd", "4a", 0.0038, 0.2404, 0.5182]}, "method": {"name": "r²SCAN+rVV10 supercell at one k-point, searched from several starting structures in PBEsol, corrected for its size, and set against HSE06's band edges", "program": "VASP 6.6.1, with our DFT code for the band edges and the permittivity, and pydefect 0.10.1 for the correction"}, "notes": ["Only the nearest neighbours are listed, so longer bonds may be left out.", "The remaining notes are on the crystal's structure and ground state.", "Without spin–orbit coupling, a narrow gap in r²SCAN+rVV10 of a compound of Sb, Te, Hg or Tl can be too wide as well as too narrow.", "With spin–orbit coupling a gap in r²SCAN+rVV10 is usually too narrow, so it needn't be nearer the real one than the gap without."], "caution": "Some of these results are doubtful; see the notes after them.", "structure": {"cell": {"a": 7.808, "b": 13.531, "c": 7.801, "beta": 109.37}, "sites": [["Cd", "4a", 0, 0.0756, 0], ["Cd", "4a", 0.0038, 0.2404, 0.5182], ["Cd", "4a", 0.0236, 0.4164, 0.0196], ["Te", "4a", 0.3831, 0.0846, 0.1373], ["Te", "4a", 0.3844, 0.2533, 0.6368], ["Se", "4a", 0.3839, 0.42, 0.138]], "relaxed_in": "r²SCAN+rVV10", "starting_structure": "a calculated one from the Alexandria database"}, "values": {"host_band_gap_eV": 1.47, "stable_charges": [1, 0], "transition_levels": [{"charges": "+1/0", "above_valence_band_eV": 1.46, "below_conduction_band_eV": 0.01, "kind": "shallow donor"}], "formation_energy_with_fermi_level_at_valence_band_top_eV": {"+1": -0.89, "0": 0.56, "-1": 2.81}, "formation_energy_with_fermi_level_in_mid_gap_eV": -0.16, "growth_for_these_energies": {"favours_the_defect": "most", "chemical_potentials_from_elements_at_0_K_eV": {"In": 0.0, "Cd": -0.14}, "in_equilibrium_with": ["the phases into which the crystal would decompose, in its place", "solid CdSe from the Materials Project", "solid InSe from the Materials Project"]}}, "ground_state": {"method": "r²SCAN+rVV10", "program": "our DFT code", "energy_above_hull_meV_per_atom": 7, "magnetic_order": "none"}, "notes_on_the_results": {"notes": ["Charges from +1 to −1 were calculated, in a supercell of 48 atoms whose images lie 11.9 Å apart. There, at one mean-value k-point, away from Γ, VASP relaxed 14 defect structures with PBEsol, and then, with r²SCAN+rVV10, the best at each charge that the defect held. A relaxation stops, often at its first step in the second functional, once it is predicted to gain under 4 meV more in the first or 8 meV in the second, and that gain is counted. One that runs out of steps may have up to 50 meV left. The size correction (after Kumagai and Oba) uses a static permittivity of 10.4. Of three sites it is on the one that is lowest at a charge of +1, by 0.01 and 0.04 eV in PBEsol. Its other charges were started only there, and on another site its levels may differ.", "Aligned by the mean electrostatic potential, HSE06's valence-band top lies 0.23 eV below r²SCAN+rVV10's, and its conduction-band bottom 0.21 eV above r²SCAN+rVV10's, whose gap is 1.03 eV with the supercell's settings. These values leave out spin–orbit coupling, which narrows the ground state's gap by 0.21 eV. Unless it is said below, a deep level stays put while those edges move, so its depth changes by that edge's shift.", "The level (+1/0) is shallow: no deeper state of its electron was found by a search that began in PBEsol, and a hydrogen-like model with a calculated band mass of 0.11 free-electron masses binds it by roughly 0.013 eV. No negative state was found to be stable in the gap (though the crossing (+1/−1) lies only 0.38 eV inside the conduction band).", "At a charge of +1, it has 1 Se at 2.63 Å and 3 Te at 2.79 Å, where Cd had 1 Se at 2.65 Å and 3 Te at 2.81 Å.", "At a charge of −1 it or the atoms near it can rearrange, but the best such structure that was found misses being stable by 0.78 eV where it comes nearest: it has 1 Se at 2.83 Å, 2 Te at 2.96 Å and 3 Cd at 3.10 to 3.35 Å, where Cd had 1 Se at 2.65 Å and 3 Te at 2.81 Å (of which 1 Te is now 4.05 Å away), and lies 1.7 Å off the site.", "These energies put the crystal 7 meV per atom above its competing phases of other formulas, which is within the functional's error, so it is taken as level with them, which narrows the chemical potentials' range or fixes them.", "At a charge of −1 the extra electrons spread widely from each of the search's usual starting structures that settled in PBEsol, whose conduction band lies too low. So four distorted starting structures were relaxed again at a k-point where that band lies 0.53 eV higher. The lowest structure that kept those electrons localised was relaxed in r²SCAN+rVV10 at the usual k-point, and kept them there too.", "With the Fermi level less than 0.89 eV above the valence-band top its energy is below zero, so it would form until it had pushed the Fermi level back."], "on_the_method": {"known_error": "Twenty donors' levels were 0.15 eV from measured ones on average, but the seven deeper than 0.1 eV were 0.4 off and the worst 1.4; formation energies were 0.5 eV off for Schottky and Frenkel pairs, nearly all in halides, and a like calculation of neutral oxygen vacancies was 0.8 eV off."}}, "run_times": {"this_property": ["Our DFT code, r²SCAN single point, 2 runs (12 atoms): 49 s (3×3×3 k-mesh) and 52 s (108 k-points) on 4 vCPUs.", "Our DFT code, r²SCAN single point with band energies, 2 runs (12 atoms, 3×3×3 k-mesh): 15 s (bands at 5 k-points) and 65 s (bands at 80 k-points) on 4 vCPUs.", "Our DFT code, HSE06 single point (12 atoms, 36 k-points): 3.1 min on 16 vCPUs (AMD EPYC).", "Our DFT code, r²SCAN single point with band energies (12 atoms, 60 k-points, bands at 4 k-points): 60 s on 4 vCPUs (Intel Xeon Platinum 8259CL).", "Our DFT code, r²SCAN DFPT Γ-point phonons, permittivity and Born charges with their ground state (12 atoms, 4×4×4 k-mesh, 6×6×6 k-mesh for the density and further k-points of its own for the field's response): 17 s on one H100 GPU.", "pydefect, finite-size charge corrections, 17 runs: 2 s each on 4 vCPUs, summing to 34 s.", "Its runs, timed or not, include those on the perfect crystal, and any on an element, but not those behind its hull of competing phases."]}}